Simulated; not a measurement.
{"formula": "C14H14Cl2N4Zn", "space_group": "P2_1", "property": "surface energy and band edges", "of": {"face": "(0 1 0)", "terminations": ["H (out of HCl), with C at 0.78 Å, N (out of N2H) at 1.17 Å, half a plane of H at 1.36 Å, C (out of CN) at 1.48 Å, NH (out of CNH2) at 2.11 Å, C at 2.33 Å, C at 2.83 Å, H at 3.05 Å, H (out of CH2) at 3.20 Å, H at 3.39 Å, Cl at 3.81 Å, C at 3.95 Å, C (out of CH) at 4.09 Å and H at 4.59 Å beneath it as cut", "H (out of CH), with CH (out of CH2) at 0.97 Å, C at 1.46 Å, CH (out of CNH2) at 2.09 Å, NH (out of CNH2) at 2.77 Å, NH (out of N2H) at 3.05 Å, C at 3.62 Å, C at 3.74 Å, Zn at 3.86 Å, Cl (out of HCl) at 4.09 Å and 2 C at 4.47 Å beneath it as cut"]}, "method": {"name": "r²SCAN+rVV10 on a slab", "program": "dft"}, "notes": ["The cut isn't flat, but goes round some atoms.", "The cut breaks 1.5 Zn–N (2.01 Å) bonds per nm², for the two new faces together.", "The slab's two sides differ, so its energy and stress are their means, and any pair of numbers is in the order of the terminations.", "The slab is bare and stoichiometric. A learned potential (PET-OMat) chose its cut.", "The remaining notes are on the crystal's structure and ground state.", "The gap in r²SCAN+rVV10 is typically 20 to 30% too narrow, by our tests."], "caution": "Some of these results are doubtful; see the notes after them.", "structure": {"cell": {"a": 7.494, "b": 10.89, "c": 8.915, "beta": 96.53}, "sites": [["Zn", "2a", 0.1918, -0.0004, 0.2996], ["C", "2a", 0.0547, 0.279, 0.7532], ["C", "2a", 0.1445, 0.4775, 0.231], ["C", "2a", 0.1459, 0.5524, 0.9638], ["C", "2a", 0.1966, 0.489, 0.3849], ["C", "2a", 0.1981, 0.2351, 0.8521], ["C", "2a", 0.2101, 0.5586, 0.1296], ["C", "2a", 0.2469, 0.3323, 0.9476], ["C", "2a", 0.2565, 0.9563, 0.6284], ["C", "2a", 0.3122, 0.5824, 0.439], ["C", "2a", 0.3273, 0.6519, 0.1844], ["C", "2a", 0.3567, 0.8917, 0.7437], ["C", "2a", 0.3773, 0.6649, 0.3389], ["C", "2a", 0.4642, 0.814, 0.6701], ["C", "2a", 0.4993, 0.7681, 0.3993], ["N", "2a", 0.0173, 0.3952, 0.7871], ["N", "2a", 0.1361, 0.4266, 0.9069], ["N", "2a", 0.2977, 0.9198, 0.4933], ["N", "2a", 0.4265, 0.8333, 0.521], ["H", "2a", 0.0234, 0.7336, 0.3399], ["H", "2a", 0.0103, 0.5907, 0.9422], ["H", "2a", 0.0536, 0.404, 0.1908], ["H", "2a", 0.1459, 0.4246, 0.4624], ["H", "2a", 0.1576, 0.0275, 0.6334], ["H", "2a", 0.2329, 0.6058, 0.898], ["H", "2a", 0.2588, 0.1453, 0.8568], ["H", "2a", 0.3498, 0.5916, 0.5597], ["H", "2a", 0.353, 0.9025, 0.8636], ["H", "2a", 0.3508, 0.3415, 0.0406], ["H", "2a", 0.3772, 0.7167, 0.1064], ["H", "2a", 0.3694, 0.2335, 0.5529], ["H", "2a", 0.4352, 0.2473, 0.2887], ["H", "2a", 0.4805, 0.3343, 0.689], ["Cl", "2a", 0.0778, 0.1775, 0.3696], ["Cl", "2a", 0.3943, 0.0206, 0.1349]], "relaxed_in": "r²SCAN+rVV10", "starting_structure": "a measured one from the Crystallography Open Database", "slab": {"atoms": 140, "thickness_A": 21.8, "surface_cell": {"a": 7.49, "b": 8.92, "gamma": 96.5}}}, "values": {"mean_surface_energy_J_per_m2": null, "ionisation_energy_eV": null, "electron_affinity_eV": null}, "ground_state": {"method": "r²SCAN+rVV10", "program": "dft", "energy_above_hull_meV_per_atom": 222, "magnetic_order": "none"}, "notes_on_the_results": {"notes": ["As cut, the slab has an electric field inside, from a polar cut or from charge that passes between its sides, and it wasn't relaxed. Another termination of this face needn't have one. Such a field tilts a slab's levels, and makes its energy depend on its thickness. So its figures are unreliable, and none is given as a value."], "on_the_method": {"known_error": "None applies, since it gives no value."}}, "run_times": {"this_property": ["The learned potential PET-OMat, first guess at the structure, which DFT may not use (70 atoms): 48 s on 4 vCPUs (AMD EPYC).", "The learned potential PET-OMat, screening and relaxations of candidate slabs, 7 runs: from 8 s (at most 128 atoms) to 11 min (at most 200 atoms, 7 faces) on 16 vCPUs, summing to 34 min.", "r²SCAN+rVV10 relaxation in a fixed cell, 4 runs (4 k-points, cell with vacuum): from 78 s (140 atoms, 9 steps) to 3.2 min (210 atoms, 11 steps) on 16 vCPUs (Intel Xeon), summing to 9.0 min.", "r²SCAN+rVV10 single point, 14 runs: from 20 s (70 atoms, 16 k-points) to 8.8 min (140 atoms, 56 k-points, cell with vacuum) on 16 vCPUs (Intel Xeon), summing to 21 min.", "r²SCAN+rVV10 single point with band energies, 4 runs: from 11 s (70 atoms, 8 k-points, bands at 1 k-point) to 3.0 min (210 atoms, 6 k-points, bands at 14 k-points, cell with vacuum) on 16 vCPUs (Intel Xeon), summing to 6.2 min.", "HSE06 single point with band energies (70 atoms, 8 k-points, bands at 2 k-points): 44 s on 32 vCPUs (Intel Xeon).", "HSE06 single point, 2 runs (140 atoms, 4 k-points, cell with vacuum): 2.5 to 3.9 min each on 16 vCPUs (Intel Xeon).", "Together these used 21 vCPU-hours.", "These runs were for 4 cuts of its faces together."]}}